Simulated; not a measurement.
{"formula": "Na2Hf(OH)6", "space_group": "R-3", "property": "infrared spectrum", "method": {"name": "r²SCAN+rVV10, from the harmonic vibrations at Γ and the Born charges, with the response to a field in r²SCAN", "program": "dft", "known_error": "In our tests of r²SCAN on 200 measured infrared and Raman lines of 41 crystals, half of the frequencies were within 1.6% and nine in ten within 7%, soft ones worst, but no intensity was compared with a measurement."}, "notes": ["By symmetry, the optical modes are 7Ag + 7Eg, seen in Raman spectra alone; and 7Au + 7Eu, seen in infrared spectra alone.", "Only a few kinds of bond are examined in naming a mode's motion, so it may also stretch others.", "The lines are at their harmonic, transverse frequencies, and a negative one is imaginary. Stability away from Γ wasn't calculated. Intensities are areas, averaged over directions and for a mole of the formula as it's written. A relative one has the largest as 100, and is null where symmetry forbids the line. Brackets give the direction of the field that is absorbed. Only the main shares of the kinetic energy are given.", "Harmonic stretches of bonds to H lie several per cent above the real ones.", "The values leave out spin–orbit coupling.", "The remaining notes are on the crystal's structure and ground state.", "The gap in r²SCAN+rVV10 is typically 20 to 30% too narrow, by our tests."], "caution": "Some of these results are doubtful; see the notes after them.", "values": {"infrared_active_lines": 14, "strongest_line_cm-1": null, "as_calculated_for_the_unstable_structure": {"strongest_line_cm-1": null, "its_intensity_km_per_mol": null, "total_intensity_km_per_mol": 7157, "highest_polar_longitudinal_frequency_cm-1": 3802, "lines": [{"frequency_cm-1": -189, "symmetry": "Au (∥ c)", "relative_intensity": 1, "raman_active": false, "kinetic_energy": "H 71%, O 22%", "motion": "turns OH groups"}, {"frequency_cm-1": -70, "symmetry": "Eu (⊥ c)", "relative_intensity": 100, "raman_active": false, "kinetic_energy": "H 71%, O 23%", "motion": "turns OH groups"}, {"frequency_cm-1": 137, "symmetry": "Ag", "relative_intensity": null, "raman_active": true, "kinetic_energy": "Na 71%, O 26%"}, {"frequency_cm-1": 141, "symmetry": "Au (∥ c)", "relative_intensity": 0, "raman_active": false, "kinetic_energy": "Na 48%, Hf 27%, O 23%"}, {"frequency_cm-1": 190, "symmetry": "Eg", "relative_intensity": null, "raman_active": true, "kinetic_energy": "O 88%", "motion": "shifts OH groups"}, {"frequency_cm-1": 194, "symmetry": "Eu (⊥ c)", "relative_intensity": 0, "raman_active": false, "kinetic_energy": "O 45%, Hf 24%, Na 23%"}, {"frequency_cm-1": 214, "symmetry": "Ag", "relative_intensity": null, "raman_active": true, "kinetic_energy": "O 71%, Na 28%", "motion": "shifts OH groups"}, {"frequency_cm-1": 235, "symmetry": "Eg", "relative_intensity": null, "raman_active": true, "kinetic_energy": "Na 84%, O 15%"}, {"frequency_cm-1": 238, "symmetry": "Eu (⊥ c)", "relative_intensity": 30, "raman_active": false, "kinetic_energy": "Na 47%, O 47%"}, {"frequency_cm-1": 246, "symmetry": "Au (∥ c)", "relative_intensity": 0, "raman_active": false, "kinetic_energy": "O 66%, H 28%", "motion": "shifts OH groups"}, {"frequency_cm-1": 261, "symmetry": "Eu (⊥ c)", "relative_intensity": 4, "raman_active": false, "kinetic_energy": "O 64%, H 17%", "motion": "shifts OH groups"}, {"frequency_cm-1": 285, "symmetry": "Au (∥ c)", "relative_intensity": 5, "raman_active": false, "kinetic_energy": "O 66%, Na 26%", "motion": "shifts OH groups"}, {"frequency_cm-1": 307, "symmetry": "Eg", "relative_intensity": null, "raman_active": true, "kinetic_energy": "O 87%", "motion": "shifts OH groups"}, {"frequency_cm-1": 317, "symmetry": "Ag", "relative_intensity": null, "raman_active": true, "kinetic_energy": "O 56%, H 44%", "motion": "shifts OH groups"}, {"frequency_cm-1": 397, "symmetry": "Ag", "relative_intensity": null, "raman_active": true, "kinetic_energy": "H 56%, O 43%", "motion": "turns OH groups"}, {"frequency_cm-1": 436, "symmetry": "Au (∥ c)", "relative_intensity": 23, "raman_active": false, "kinetic_energy": "O 85%", "motion": "shifts OH groups"}, {"frequency_cm-1": 442, "symmetry": "Eg", "relative_intensity": null, "raman_active": true, "kinetic_energy": "O 91%", "motion": "shifts OH groups"}, {"frequency_cm-1": 447, "symmetry": "Eu (⊥ c)", "relative_intensity": 18, "raman_active": false, "kinetic_energy": "O 79%", "motion": "shifts OH groups"}, {"frequency_cm-1": 580, "symmetry": "Ag", "relative_intensity": null, "raman_active": true, "kinetic_energy": "O 94%", "motion": "shifts OH groups"}, {"frequency_cm-1": 645, "symmetry": "Eg", "relative_intensity": null, "raman_active": true, "kinetic_energy": "H 89%", "motion": "turns OH groups"}, {"frequency_cm-1": 727, "symmetry": "Eu (⊥ c)", "relative_intensity": 9, "raman_active": false, "kinetic_energy": "H 93%", "motion": "turns OH groups"}, {"frequency_cm-1": 822, "symmetry": "Eg", "relative_intensity": null, "raman_active": true, "kinetic_energy": "H 98%", "motion": "turns OH groups"}, {"frequency_cm-1": 854, "symmetry": "Ag", "relative_intensity": null, "raman_active": true, "kinetic_energy": "H 96%", "motion": "turns OH groups"}, {"frequency_cm-1": 929, "symmetry": "Au (∥ c)", "relative_intensity": 2, "raman_active": false, "kinetic_energy": "H 96%", "motion": "turns OH groups"}, {"frequency_cm-1": 3745, "symmetry": "Ag", "relative_intensity": null, "raman_active": true, "kinetic_energy": "H 94%", "motion": "stretches O–H"}, {"frequency_cm-1": 3752, "symmetry": "Eu (⊥ c)", "relative_intensity": 2, "raman_active": false, "kinetic_energy": "H 94%", "motion": "stretches O–H"}, {"frequency_cm-1": 3753, "symmetry": "Eg", "relative_intensity": null, "raman_active": true, "kinetic_energy": "H 94%", "motion": "stretches O–H"}, {"frequency_cm-1": 3776, "symmetry": "Au (∥ c)", "relative_intensity": 49, "raman_active": false, "kinetic_energy": "H 94%", "motion": "stretches O–H"}]}}, "structure": {"cell": {"a": 5.913, "c": 14.005}, "sites": [["Na", "6c", 0, 0, 0.332], ["Hf", "3a", 0, 0, 0], ["O", "18f", 0.0037, 0.2966, 0.0819], ["H", "18f", -0.0266, 0.7034, 0.8499]], "relaxed_in": "r²SCAN+rVV10", "starting_structure": "a measured one from the Crystallography Open Database"}, "ground_state": {"method": "r²SCAN+rVV10", "program": "dft", "energy_above_hull_meV_per_atom": 11, "magnetic_order": "none"}, "notes_on_the_results": {"notes": ["The mode at 70i cm⁻¹ would give the strongest line if its frequency were real. No line or strength counts as a value, since the structure is unstable.", "The Born charges, as means over directions and each element's atoms, are 1.05 for Na, 4.55 for Hf, −1.55 for O and 0.44 for H. A line's dipole needn't follow from the mean Born charges, since their principal values run from −2.39 to −1.09 for O.", "An imaginary frequency means that in r²SCAN+rVV10 the crystal would distort along that vibration. Moving the atoms along the vibration at 189i cm⁻¹ would lower the space group to R3."]}, "run_times": {"this_property": ["r²SCAN+rVV10 finite-difference Γ-point phonons with their ground state (15 atoms, 4×4×4 k-mesh): 55 s on 16 vCPUs (Intel Xeon).", "r²SCAN DFPT permittivity and Born charges with their ground state (15 atoms, 4×4×4 k-mesh, further k-points of its own for the field's response): 7 s on 16 vCPUs (Intel Xeon).", "Together these used 17 vCPU-minutes."]}}